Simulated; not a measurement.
{"formula": "La2GaSi", "space_group": "P2_1/m", "property": "magnetic moments under pressure", "method": {"name": "r²SCAN, from cells of slightly less and more volume with the shape and atoms relaxed, at 0 K", "program": "dft", "known_error": "In our tests of r²SCAN on three strongly magnetic metals, the net moment's fall with pressure was within 12% of the measured one in two of them, but three times too small in YFe₂, and in 29 crystals whose d ln m/d ln V was 1 or more, another meta-GGA found no magnetic order in half, and typically differed by a factor of two in the rest."}, "notes": ["The remaining notes are on the crystal's structure and ground state.", "r²SCAN can give a metal moments that are too large, or that the real one lacks, and can choose the wrong order."], "structure": {"cell": {"a": 6.175, "b": 4.139, "c": 8.925, "beta": 108.34}, "sites": [["La", "2e", 0.2073, 0.25, 0.4286], ["La", "2e", 0.7175, 0.25, 0.929], ["Ga", "2e", 0.6467, 0.25, 0.2815], ["Si", "2e", 0.1533, 0.25, 0.7849]], "relaxed_in": "r²SCAN", "starting_structure": "a calculated one from the Alexandria database"}, "values": {"log_moment_slope_with_log_volume": 0.63, "hydrostatic_bulk_modulus_GPa": 60.1}, "ground_state": {"method": "r²SCAN", "program": "dft", "energy_above_hull_meV_per_atom": 0, "magnetic_order": "antiferromagnetic"}, "notes_on_the_results": {"notes": ["With 2% less and more volume (steps of 0.02 in ln V), and the shape and atoms relaxed, in the same magnetic order, the pressure changes by +1.24 and −1.16 GPa, which is a bulk modulus of 60.1 GPa. Each 1% of volume changes a by 0.33%, b by 0.35% and c by 0.32%, and the angles too.", "The integral of the spin density's size, which is 0.25 μB per atom, changes by −1.43% when squeezed and by +1.10% when stretched, so d ln m/d ln V is 0.63."]}, "run_times": {"this_property": ["r²SCAN relaxation in a fixed cell, 7 runs (16 atoms, 192 k-points, spin-polarised): from 47 s (1 step) to 1.9 min (4 steps) on 16 vCPUs (AMD EPYC), summing to 8.8 min."]}}